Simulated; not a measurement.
{"formula": "FeNi", "space_group": "P4/mmm", "property": "Bader charges", "method": {"name": "r²SCAN, with Bader's analysis of the density", "program": "our DFT code", "known_error": "In our tests on over 100 crystals, our DFT code's and VASP's mean charges of an element differed by 0.01 e in the median, and by about 0.3 e at most, in perchlorates, where our DFT code's match a calculation with all the electrons."}, "notes": ["A Bader charge is not an oxidation state: in a salt it's usually smaller, and in an alloy it also counts how the atoms share the space.", "Our own script averages the atoms' charges, and gives any maximum of the density on a bond between two like atoms of a non-metal or metalloid to those atoms.", "Electrons between the atoms, as in an electride, count as an atom's unless the density has a maximum there.", "The remaining notes are on the crystal's structure and ground state.", "r²SCAN can give a metal moments that are too large, or that the real one lacks, and can choose the wrong order."], "values": {"mean_charges_e": {"Fe": 0.32, "Ni": -0.32}, "mean_basin_volumes_Å3": {"Fe": 10.7, "Ni": 11.7}}, "structure": {"cell": {"a": 2.513, "c": 3.533}, "sites": [["Fe", "1a", 0, 0, 0], ["Ni", "1d", 0.5, 0.5, 0.5]], "relaxed_in": "r²SCAN", "starting_structure": "a measured one from the Crystallography Open Database"}, "ground_state": {"method": "r²SCAN", "program": "our DFT code", "energy_above_hull_meV_per_atom": 0, "magnetic_order": "ferromagnetic"}, "run_times": {"this_property": ["Our DFT code, r²SCAN single point with Bader charges (2 atoms, 8,788 k-points, spin-polarised): 29 s on 4 vCPUs (AMD EPYC)."]}}